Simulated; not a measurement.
{"formula": "AgNb14O36", "space_group": "Immm", "property": "magnetic ground state among collinear orders", "method": {"name": "r²SCAN", "program": "dft", "known_error": "On oxides and halides that come out as metals without a U in our tests, it told rightly whether a magnet has a net moment or is an antiferromagnet in 25 of 44, and gave moments to 32 of 38 that have no magnetic order. Its competing phases and elements may have used any of our builds. Put on one zero, their energies agreed within 0.13 meV per atom in nine of ten, but about one magnetic run in fifty ended in another state."}, "notes": ["The moments are spins alone, and a site's is that within a sphere whose radius is about 0.4 of its atom's shortest bond.", "A label such as O2 counts that element's sites, in the structure's order.", "Without a U, r²SCAN can turn an insulating oxide or halide with moments into a metal.", "r²SCAN can give a metal moments that are too large, or that the real one lacks, and can choose the wrong order."], "caution": "Some of these results are doubtful; see the notes after them.", "values": {"magnetic_order": "ferromagnetic", "kind_of_order_is_decided_in_this_method": false, "net_moment_μB_per_formula_unit": 0.96, "magnetisation_T": 0.016, "site_moments_μB": {"Ag": 0.33, "O2": 0.28}, "spin_polarisation_at_fermi_level_percent": -27, "whole_band_gap_of_the_insulating_spin_eV": 2.35, "list_of_orders": [{"order": "parallel spins", "energy_meV_per_magnetic_atom": 0}, {"order": "spins opposed in none of the Ag–Ag pairs at 3.80 Å, none at 14.54 Å and all at 15.05 Å", "energy_meV_per_magnetic_atom": 0.0}, {"order": "spins opposed in none of the Ag–Ag pairs at 3.80 Å, all at 14.54 Å and half at 15.05 Å", "energy_meV_per_magnetic_atom": 0.0}, {"order": "spins opposed in all of the Ag–Ag pairs at 3.80 Å, none at 14.54 Å and half at 15.05 Å", "energy_meV_per_magnetic_atom": 6.6}]}, "structure": {"cell": {"a": 3.796, "b": 14.542, "c": 26.085}, "sites": [["Ag", "2a", 0, 0, 0], ["Nb", "4h", 0, 0.1828, 0.5], ["Nb", "4i", 0, 0, 0.1894], ["Nb", "4i", 0, 0, 0.3965], ["Nb", "8l", 0, 0.1913, 0.2933], ["Nb", "8l", 0, 0.3766, 0.3969], ["O", "4g", 0, 0.2967, 0], ["O", "4j", 0.5, 0, 0.0561], ["O", "4j", 0.5, 0, 0.164], ["O", "4j", 0.5, 0, 0.387], ["O", "8l", 0, 0.0933, 0.1167], ["O", "8l", 0, 0.0963, 0.232], ["O", "8l", 0, 0.0983, 0.4454], ["O", "8l", 0, 0.0993, 0.3382], ["O", "8l", 0, 0.2912, 0.2253], ["O", "8l", 0, 0.2928, 0.3405], ["O", "8l", 0, 0.299, 0.4487]], "relaxed_in": "r²SCAN", "starting_structure": "a calculated one from the Materials Project"}, "ground_state": {"method": "r²SCAN", "program": "dft", "energy_above_hull_meV_per_atom": 19}, "notes_on_the_results": {"notes": ["By their coarse meshes of k-points, the list's energies can be several meV off.", "The polarisation is averaged over about 0.1 eV, and is negative since it favours the minority spin.", "The magnetic order is undecided, since the lowest states are too close to rank with confidence. One of them has opposed spins and no net moment, and the values are for another.", "No state is clearly lower than this one, of those found from 13 collinear starts. The list's distances and energies, per Ag, are from rougher runs with fewer k-points, on the structure relaxed from parallel spins. With the two compared states relaxed and with the full k-points, the best other state (spins opposed in all of the pairs at 3.80 Å, none at 14.54 Å and half at 15.05 Å) lies 4.9 meV per Ag lower. That is so slight that parallel spins are shown by convention. The gap depends on the order: in r²SCAN and on the same k-points, another state, with opposed spins and no net moment, has a gap of 0.38 eV. The list leaves out further states, from +6.6 up.", "The ground state's Fermi level lies about 0.6 eV below a gap of about 1.7 eV, with 1 hole between them for every 51 atoms. It is a half-metal, with its gap in the majority spin. The polarisation's average reaches an edge of that gap, so the polarisation isn't a half-metal's 100% in the other spin, and the crystal may only be near one."]}}